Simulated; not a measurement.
{"formula": "BiO2", "space_group": "P4_2/mnm", "property": "Bader charges", "method": {"name": "r²SCAN, with Bader's analysis of the density", "program": "our DFT code", "known_error": "In our tests on over 100 crystals, our DFT code's and VASP's mean charges of an element differed by 0.01 e in the median, and by about 0.3 e at most, in perchlorates, where our DFT code's match a calculation with all the electrons."}, "notes": ["A Bader charge is not an oxidation state: in a salt it's usually smaller, and in an alloy it also counts how the atoms share the space.", "Our own script averages the atoms' charges, and gives any maximum of the density on a bond between two like atoms of a non-metal or metalloid to those atoms.", "Electrons between the atoms, as in an electride, count as an atom's unless the density has a maximum there.", "The values leave out spin–orbit coupling."], "caution": "The crystal's structure or ground state is in some doubt; see the notes after the results.", "values": {"mean_charges_e": {"Bi": 2.26, "O": -1.13}, "mean_basin_volumes_Å3": {"Bi": 15.7, "O": 15.2}}, "structure": {"cell": {"a": 5.105, "c": 3.53}, "sites": [["Bi", "2a", 0, 0, 0], ["O", "4f", 0.3072, 0.3072, 0]], "relaxed_in": "r²SCAN", "starting_structure": "a calculated one from the Materials Project"}, "ground_state": {"method": "r²SCAN", "program": "our DFT code", "energy_above_hull_meV_per_atom": 96, "magnetic_order": "none"}, "notes_on_the_results": {"notes": ["The remaining notes are on the crystal's structure and ground state.", "The crystal's relaxation began in space group Imma with 12 atoms in the primitive cell, and ended within 0.03 Å of the higher symmetry of space group P4_2/mnm.", "The crystal lies 96 meV per atom above another structure of this formula, a measured one (COD 9009765) in space group C2/c.", "By the formula's charges, its Bi has a partly filled s shell, so in the real crystal those ions may split into two valences and open a gap. In our tests BaBiO₃, SrBiO₃ and BiO₂ were metals with one Bi site, but had gaps in lower forms with two."]}, "run_times": {"this_property": ["Our DFT code, r²SCAN single point with Bader charges (6 atoms, 900 k-points): 10 s on 4 vCPUs (AMD EPYC)."]}}